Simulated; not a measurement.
{"formula": "C18H15Cl3O2", "space_group": "P-1", "property": "electric field gradients and quadrupole couplings", "method": {"name": "r²SCAN+rVV10", "program": "dft", "known_error": "In our tests on 74 crystals, 83 quadrupole couplings of various elements lay typically 10% from the measured ones, and within 25% four times in five, though small ones can be far off."}, "notes": ["The gradients are for atoms at rest. Vzz is the tensor's principal value of largest size. A coupling is the size of eQVzz/h, for the isotope's tabulated quadrupole moment Q (Stone, IAEA, INDC(NDS)-0833, 2021). A site's number counts its element's sites in the structure's order.", "Our tests had no ²H. Where water or a CH₃, NH₃ or NH₄ group turns, a measured coupling is an average, and can be far smaller.", "The remaining notes are on the crystal's structure and ground state.", "In a crystal of molecules, the gap in r²SCAN+rVV10 was typically 35 to 45% narrower than by G₀W₀ in our tests."], "caution": "Some of these results are doubtful; see the notes after them.", "values": {"sites": {"C1": {"Vzz_1e21_V_per_m2": 3.44, "asymmetry": 0.07}, "C2": {"Vzz_1e21_V_per_m2": 3.03, "asymmetry": 0.12}, "C3": {"Vzz_1e21_V_per_m2": 3.22, "asymmetry": 0.01}, "C4": {"Vzz_1e21_V_per_m2": 2.97, "asymmetry": 0.21}, "C5": {"Vzz_1e21_V_per_m2": 3.18, "asymmetry": 0.21}, "C6": {"Vzz_1e21_V_per_m2": 1.93, "asymmetry": 0.95}, "C7": {"Vzz_1e21_V_per_m2": -5.31, "asymmetry": 0.71}, "C8": {"Vzz_1e21_V_per_m2": -4.24, "asymmetry": 0.08}, "C9": {"Vzz_1e21_V_per_m2": 1.75, "asymmetry": 0.24}, "C10": {"Vzz_1e21_V_per_m2": 3.13, "asymmetry": 0.21}, "C11": {"Vzz_1e21_V_per_m2": -4.31, "asymmetry": 0.05}, "C12": {"Vzz_1e21_V_per_m2": -3.79, "asymmetry": 0.9}, "C13": {"Vzz_1e21_V_per_m2": 3.14, "asymmetry": 0.06}, "C14": {"Vzz_1e21_V_per_m2": 1.89, "asymmetry": 0.99}, "C15": {"Vzz_1e21_V_per_m2": 1.79, "asymmetry": 0.44}, "C16": {"Vzz_1e21_V_per_m2": 3.76, "asymmetry": 0.06}, "C17": {"Vzz_1e21_V_per_m2": 3.09, "asymmetry": 0.25}, "C18": {"Vzz_1e21_V_per_m2": 3.4, "asymmetry": 0.08}, "H1": {"Vzz_1e21_V_per_m2": 2.87, "asymmetry": 0.06, "isotope": "2H", "quadrupole_coupling_size_MHz": 0.198, "highest_NQR_line_MHz": 0.152}, "H2": {"Vzz_1e21_V_per_m2": 2.86, "asymmetry": 0.05, "isotope": "2H", "quadrupole_coupling_size_MHz": 0.198, "highest_NQR_line_MHz": 0.151}, "H3": {"Vzz_1e21_V_per_m2": 2.9, "asymmetry": 0.05, "isotope": "2H", "quadrupole_coupling_size_MHz": 0.201, "highest_NQR_line_MHz": 0.153}, "H4": {"Vzz_1e21_V_per_m2": 2.89, "asymmetry": 0.06, "isotope": "2H", "quadrupole_coupling_size_MHz": 0.2, "highest_NQR_line_MHz": 0.153}, "H5": {"Vzz_1e21_V_per_m2": 2.85, "asymmetry": 0.09, "isotope": "2H", "quadrupole_coupling_size_MHz": 0.197, "highest_NQR_line_MHz": 0.152}, "H6": {"Vzz_1e21_V_per_m2": 2.87, "asymmetry": 0.09, "isotope": "2H", "quadrupole_coupling_size_MHz": 0.199, "highest_NQR_line_MHz": 0.153}, "H7": {"Vzz_1e21_V_per_m2": 2.7, "asymmetry": 0.05, "isotope": "2H", "quadrupole_coupling_size_MHz": 0.187, "highest_NQR_line_MHz": 0.142}, "H8": {"Vzz_1e21_V_per_m2": 2.92, "asymmetry": 0.06, "isotope": "2H", "quadrupole_coupling_size_MHz": 0.201, "highest_NQR_line_MHz": 0.154}, "H9": {"Vzz_1e21_V_per_m2": 2.87, "asymmetry": 0.05, "isotope": "2H", "quadrupole_coupling_size_MHz": 0.198, "highest_NQR_line_MHz": 0.151}, "H10": {"Vzz_1e21_V_per_m2": 2.51, "asymmetry": 0.06, "isotope": "2H", "quadrupole_coupling_size_MHz": 0.174, "highest_NQR_line_MHz": 0.133}, "H11": {"Vzz_1e21_V_per_m2": 2.84, "asymmetry": 0.09, "isotope": "2H", "quadrupole_coupling_size_MHz": 0.196, "highest_NQR_line_MHz": 0.151}, "H12": {"Vzz_1e21_V_per_m2": 1.97, "asymmetry": 0.2, "isotope": "2H", "quadrupole_coupling_size_MHz": 0.136, "highest_NQR_line_MHz": 0.109}, "H13": {"Vzz_1e21_V_per_m2": 2.72, "asymmetry": 0.05, "isotope": "2H", "quadrupole_coupling_size_MHz": 0.188, "highest_NQR_line_MHz": 0.144}, "H14": {"Vzz_1e21_V_per_m2": 2.89, "asymmetry": 0.06, "isotope": "2H", "quadrupole_coupling_size_MHz": 0.2, "highest_NQR_line_MHz": 0.153}, "H15": {"Vzz_1e21_V_per_m2": 2.79, "asymmetry": 0.05, "isotope": "2H", "quadrupole_coupling_size_MHz": 0.193, "highest_NQR_line_MHz": 0.147}, "O1": {"Vzz_1e21_V_per_m2": 15.1, "asymmetry": 0.12, "isotope": "17O", "quadrupole_coupling_size_MHz": 9.36, "highest_NQR_line_MHz": 2.8}, "O2": {"Vzz_1e21_V_per_m2": 12.9, "asymmetry": 0.16, "isotope": "17O", "quadrupole_coupling_size_MHz": 7.98, "highest_NQR_line_MHz": 2.38}, "Cl1": {"Vzz_1e21_V_per_m2": 36.3, "asymmetry": 0.06, "Vzz_axis": "towards a neighbouring C", "isotope": "35Cl", "quadrupole_coupling_size_MHz": 71.7, "highest_NQR_line_MHz": 35.9}, "Cl2": {"Vzz_1e21_V_per_m2": 34.8, "asymmetry": 0.06, "Vzz_axis": "towards a neighbouring C", "isotope": "35Cl", "quadrupole_coupling_size_MHz": 68.8, "highest_NQR_line_MHz": 34.4}, "Cl3": {"Vzz_1e21_V_per_m2": 4.54, "asymmetry": 0.19, "Vzz_axis": "towards a neighbouring H", "isotope": "35Cl", "quadrupole_coupling_size_MHz": 8.96, "highest_NQR_line_MHz": 4.51}}}, "structure": {"cell": {"a": 8.997, "b": 11.237, "c": 10.511, "alpha": 116.5, "beta": 113.02, "gamma": 97.51}, "sites": [["C", "2i", 0.0323, 0.3731, 0.3216], ["C", "2i", 0.0507, 0.2911, 0.3903], ["C", "2i", 0.0861, 0.3513, 0.2083], ["C", "2i", 0.1198, 0.1866, 0.3444], ["C", "2i", 0.1559, 0.2475, 0.1618], ["C", "2i", 0.1719, 0.1629, 0.2283], ["C", "2i", 0.2402, 0.3245, 0.8159], ["C", "2i", 0.2393, 0.0504, 0.1749], ["C", "2i", 0.2767, 0.0066, 0.051], ["C", "2i", 0.295, 0.8862, 0.4555], ["C", "2i", 0.3184, 0.8764, 0.2244], ["C", "2i", 0.3338, 0.8914, 0.0096], ["C", "2i", 0.3104, 0.8351, 0.5562], ["C", "2i", 0.3369, 0.8243, 0.3317], ["C", "2i", 0.3533, 0.8257, 0.0988], ["C", "2i", 0.3677, 0.722, 0.5353], ["C", "2i", 0.3968, 0.7117, 0.3128], ["C", "2i", 0.4121, 0.6614, 0.4141], ["H", "2i", 0.0088, 0.3077, 0.4786], ["H", "2i", 0.0259, 0.5476, 0.6458], ["H", "2i", 0.0748, 0.416, 0.1562], ["H", "2i", 0.1327, 0.1225, 0.3974], ["H", "2i", 0.2006, 0.2351, 0.0764], ["H", "2i", 0.2603, 0.0574, 0.9828], ["H", "2i", 0.2467, 0.3427, 0.7249], ["H", "2i", 0.2502, 0.9739, 0.4727], ["H", "2i", 0.279, 0.884, 0.6525], ["H", "2i", 0.3655, 0.3702, 0.9273], ["H", "2i", 0.395, 0.7359, 0.0663], ["H", "2i", 0.3967, 0.759, 0.864], ["H", "2i", 0.379, 0.6807, 0.613], ["H", "2i", 0.4301, 0.6612, 0.2182], ["H", "2i", 0.4581, 0.574, 0.3969], ["O", "2i", 0.2608, 0.9855, 0.2586], ["O", "2i", 0.3665, 0.8494, 0.8894], ["Cl", "2i", 0.1024, 0.4056, 0.8752], ["Cl", "2i", 0.1608, 0.1358, 0.7285], ["Cl", "2i", 0.4424, 0.5934, 0.812]], "relaxed_in": "r²SCAN+rVV10", "starting_structure": "a measured one from the Crystallography Open Database"}, "ground_state": {"method": "r²SCAN+rVV10", "program": "dft", "energy_above_hull_meV_per_atom": 191, "magnetic_order": "none"}, "notes_on_the_results": {"notes": ["By Löwdin's projections, Cl1's p orbital along the axis of Vzz holds 1.27 electrons, and the two across it 1.95 each on average; Cl2's p orbital along the axis of Vzz holds 1.29 electrons, and the two across it 1.95 each on average; Cl3's p orbital along the axis of Vzz holds 1.81 electrons, and the two across it 1.93 each on average. These counts move charge from anions to cations, so they compare only between sites with like neighbours, and to about 0.03 electron. In our tests such counts followed large changes of a gradient, but not always those of about 10%.", "Where the asymmetry is near 1, Vzz's sign and axis say little.", "The remaining notes are on the crystal's structure and ground state.", "Its volume ends 9% smaller and its cell's a ends 10% shorter than in the measured structure from which it began. The calculation leaves out thermal and zero-point expansion."]}, "run_times": {"this_property": ["r²SCAN+rVV10 single point with electric field gradients (76 atoms, 64 k-points): 70 s on 16 vCPUs (Intel Xeon).", "r²SCAN+rVV10 single point (76 atoms, 64 k-points): 1.7 min on 16 vCPUs (Intel Xeon).", "Together these used 46 vCPU-minutes."]}}